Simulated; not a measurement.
{"formula": "CsLi2Br3", "space_group": "Immm", "property": "Bader charges", "method": {"name": "r²SCAN+rVV10, with Bader's analysis of the density", "program": "our DFT code", "known_error": "In our tests on over 100 crystals, our DFT code's and VASP's mean charges of an element differed by 0.01 e in the median, and by about 0.3 e at most, in perchlorates, where our DFT code's match a calculation with all the electrons."}, "notes": ["A Bader charge is not an oxidation state: in a salt it's usually smaller, and in an alloy it also counts how the atoms share the space.", "Our own script averages the atoms' charges, and gives any maximum of the density on a bond between two like atoms of a non-metal or metalloid to those atoms.", "The remaining notes are on the crystal's structure and ground state.", "The gap of a halide in r²SCAN+rVV10 is typically 25 to 35% too narrow, by our tests."], "values": {"mean_charges_e": {"Cs": 0.84, "Li": 0.9, "Br": -0.88}, "mean_basin_volumes_Å3": {"Cs": 37.8, "Li": 3.9, "Br": 41.5}}, "structure": {"cell": {"a": 4.655, "b": 5.577, "c": 13.09}, "sites": [["Cs", "2a", 0, 0, 0], ["Li", "4i", 0, 0, 0.3076], ["Br", "2c", 0.5, 0.5, 0], ["Br", "4j", 0.5, 0, 0.221]], "relaxed_in": "r²SCAN+rVV10", "starting_structure": "a calculated one from the Materials Project"}, "ground_state": {"method": "r²SCAN+rVV10", "program": "our DFT code", "energy_above_hull_meV_per_atom": 4, "magnetic_order": "none"}, "run_times": {"this_property": ["Our DFT code, r²SCAN+rVV10 single point with Bader charges (6 atoms, 240 k-points): 18 s on 4 vCPUs (Intel Xeon)."]}}